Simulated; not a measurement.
{"formula": "Ti6IrSn", "space_group": "Amm2", "property": "magnetic ground state among collinear orders", "method": {"name": "r²SCAN", "program": "dft", "known_error": "On metals with no moment on V to Ni or in an f shell in our tests, it told rightly whether a magnet has a net moment or is an antiferromagnet in 4 of 7, gave moments to 7 of 18 that have no magnetic order, and made weak magnets' moments several times too large. Its competing phases and elements may have used any of our builds. Put on one zero, their energies agreed within 0.13 meV per atom in nine of ten, but about one magnetic run in fifty ended in another state."}, "notes": ["The moments are spins alone, and a site's is that within a sphere whose radius is about 0.4 of its atom's shortest bond.", "A label such as Ti1 counts that element's sites, in the structure's order.", "The values with spin–orbit coupling rest on a further run, with no atom moved and the spins started along c. All the others leave it out.", "r²SCAN can give a metal moments that are too large, or that the real one lacks, and can choose the wrong order."], "caution": "Some of these results are doubtful; see the notes after them.", "structure": {"cell": {"a": 4.621, "b": 6.278, "c": 9.416}, "sites": [["Ti", "2a", 0, 0, 0], ["Ti", "2b", 0.5, 0, 0.2357], ["Ti", "4d", 0, 0.2482, 0.2361], ["Ti", "4e", 0.5, 0.2172, 0.5127], ["Ir", "2a", 0, 0, 0.4607], ["Sn", "2b", 0.5, 0, 0.7823]], "relaxed_in": "r²SCAN", "starting_structure": "a calculated one from the Alexandria database"}, "values": {"magnetic_order": "antiferromagnetic", "kind_of_order_is_decided_in_this_method": true, "net_moment_μB_per_formula_unit": 0.0, "site_moments_μB": {"Ti1": [0.95, -0.95], "Ti2": [1.0, -1.0], "Ti4": [0.22, -0.22], "Ir": [0.04, -0.04]}, "with_spin_orbit": {"sizes_of_spin_moments_μB": {"Ti": {"from": 0.02, "to": 1.0}}}, "without_it_on_the_same_k_points": {"sizes_of_spin_moments_μB": {"Ti": {"from": 0.02, "to": 1.0}}}, "list_of_orders": [{"order": "the ground state's order (spins opposed in all of the Ti1–Ti2 pairs at 3.13 Å, none of the Ti2–Ti2 pairs at 4.60 Å, none of the Ti1–Ti2 pairs at 4.68 Å and all of the Ti2–Ti2 pairs at 5.67 Å)", "energy_meV_per_magnetic_atom": -17.3}, {"order": "spins opposed in all of the Ti1–Ti2 pairs at 3.13 Å, none of the Ti2–Ti2 pairs at 4.60 Å, half of the Ti1–Ti2 pairs at 4.68 Å and half of the Ti2–Ti2 pairs at 5.67 Å", "energy_meV_per_magnetic_atom": -12.9}, {"order": "spins opposed in all of the Ti1–Ti2 pairs at 3.13 Å, none of the Ti2–Ti2 pairs at 4.60 Å, all of the Ti1–Ti2 pairs at 4.68 Å and none of the Ti2–Ti2 pairs at 5.67 Å", "energy_meV_per_magnetic_atom": 0}]}, "ground_state": {"method": "r²SCAN", "program": "dft", "energy_above_hull_meV_per_atom": 87}, "notes_on_the_results": {"notes": ["By their coarse meshes of k-points, the list's energies can be several meV off.", "Another structure of this formula, one from OQMD in space group Pm-3, lies 51 meV per atom below the crystal.", "Spins are opposed in all of the Ti1–Ti2 pairs at 3.20 Å and in none of the Ti1–Ti1 pairs at 4.62 Å. The spins form alternating (012) layers, 1.9 Å apart.", "This is the lowest state found from ten collinear starts. The list's distances and energies, per magnetic atom, are from rougher runs with fewer k-points, on the structure relaxed from parallel spins. With the two compared states relaxed and with the full k-points, this state lies 22 meV per magnetic atom below the state that parallel spins led to. Some spins of a parallel start turned over by themselves, so there is no relaxed parallel state to compare with. The list leaves out further states, from +15.7 up. The atoms that count as magnetic here are 1/3 of the Ti."]}}